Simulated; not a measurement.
{"series": "Ni(CH3N(CH2)CH2CH2N(CH3)CH3)*, on the clean faces of conductors", "what_changes": "the face", "about": "These values are gathered from the members' own records, and the series may have further members that aren't given here. A pair of members is compared in the methods that have both. The methods disagree on it if two put it in opposite orders, each by more than any stated margin, and it's otherwise too close to tell if one is within that margin. Signs are counted likewise. A percentage is null where the mean size is within the margin. Agreement between methods doesn't show that they're right.", "quantities": [{"quantity": "the energy of Ni(solid) + 6 CH4(g) + 2 NH3(g) → Ni(CH3N(CH2)CH2CH2N(CH3)CH3)* + 7.5 H2(g), in eV", "methods_and_checks": ["Plane-wave PAW DFT. rev-vdW-DF2 made the structures and vibrations, from starts that learned potentials proposed, and r²SCAN+rVV10, optB88-vdW and RPBE are single points on those structures. optB88-vdW is close kin to rev-vdW-DF2, so their agreement shows little, and RPBE has no dispersion, so it binds large fragments too weakly. A star marks what is adsorbed. Each fragment is alone in its cell on a clean face, where a film that grows is crowded and rough. Energies are electronic, with no zero-point energy unless they say so. Against 9 binding energies of H, O and small molecules on Ru, Rh and Ir, derived from measurements, the mean absolute error was 0.33 eV (29% of the mean size) in rev-vdW-DF2, 0.49 (43%) in r²SCAN+rVV10, 0.33 (29%) in optB88-vdW and 0.29 (25%) in RPBE. In rev-vdW-DF2, all of them were too strong. RPBE's error is mostly that of NH₃ and two alkanes, which it binds too weakly or not at all. In rev-vdW-DF2, 7 differences between them of over 0.2 eV (0.61 on average) were 25% off, and 100% had the right sign. So rev-vdW-DF2 missed our pass mark (0.2 eV and 25%, with differences under 50% off and 85% right in sign). Trends between faces are barely tested. No measured case had a halogen, a precursor or a large ligand, or was on Mo or a compound. In all 26 whole reactions that were checked against tabulated enthalpies (of metal halides, carbonyls and RuO₄), all four methods put the way from the gaseous precursor to the film too far uphill, by a mean 1.6 to 1.9 eV a molecule (47% to 57% of the mean size). Their spread doesn't show this error, and how it's shared among the steps is unknown."], "members": [{"member": "NiAl(100)", "rev-vdW-DF2": 3.32, "r²SCAN+rVV10": 4.01, "optB88-vdW": 3.13, "RPBE": 6.17}, {"member": "NiAl(110)", "rev-vdW-DF2": 5.46, "r²SCAN+rVV10": 6.2, "optB88-vdW": 5.25, "RPBE": 8.21}, {"member": "NiSi(111)", "rev-vdW-DF2": 3.35, "r²SCAN+rVV10": 3.79, "optB88-vdW": 3.26, "RPBE": 6.25}, {"member": "Ni₂Al₃(10-11)", "rev-vdW-DF2": 3.95, "r²SCAN+rVV10": 4.72, "optB88-vdW": 3.74, "RPBE": 6.61}], "agreement": {"margin": 0.05, "all methods but RPBE": {"on_each_member's_sign": {"agree": 4, "disagree": 0}, "on_each_pair's_order": {"agree": 5, "disagree": 1}}, "all methods": {"on_each_member's_sign": {"agree": 4, "disagree": 0}, "on_each_pair's_order": {"agree": 5, "disagree": 1}}, "r²SCAN+rVV10 against rev-vdW-DF2": {"on_each_member's_sign": {"agree": 4, "disagree": 0}, "on_each_pair's_order": {"agree": 5, "disagree": 0, "too_close_to_tell": 1}, "mean_difference": 0.66, "mean_absolute_difference_as_percent_of_the_mean_size": 16.4, "mean_absolute_difference_in_changes_between_members_as_percent_of_their_mean_size": 14.8}, "optB88-vdW against rev-vdW-DF2": {"on_each_member's_sign": {"agree": 4, "disagree": 0}, "on_each_pair's_order": {"agree": 5, "disagree": 0, "too_close_to_tell": 1}, "mean_difference": -0.175, "mean_absolute_difference_as_percent_of_the_mean_size": 4.4, "mean_absolute_difference_in_changes_between_members_as_percent_of_their_mean_size": 5.4}, "RPBE against rev-vdW-DF2": {"on_each_member's_sign": {"agree": 4, "disagree": 0}, "on_each_pair's_order": {"agree": 5, "disagree": 0, "too_close_to_tell": 1}, "mean_difference": 2.79, "mean_absolute_difference_as_percent_of_the_mean_size": 69.4, "mean_absolute_difference_in_changes_between_members_as_percent_of_their_mean_size": 11.7}}}]}